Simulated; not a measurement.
{"formula": "Au5ZnSn", "space_group": "P4/mmm", "property": "orbital make-up of the electronic states", "method": {"name": "r²SCAN, with Löwdin's projections of the states", "program": "our DFT code", "known_error": "In our tests on 61 crystals, our DFT code and VASP agreed within 0.05 eV on a centre and 1 point on a share nine times in ten, but another choice of orbitals often changes a share by 10 to 60% of itself, and typically moves a centre by 0.1 eV, or by 0.3 for an early metal's d and 0.7 for a metal's p."}, "notes": ["Our DFT code projects the states on free atoms' orbitals, made orthogonal by Löwdin's method, and our own script averages over energy, so counts and shares are approximate.", "A shell's centre is the mean energy of the middle 80% of its filled states, over all its element's atoms, and its marks are the means around their 10% and 90% points. Its count includes its share of the bonds, so a formally empty shell has one too.", "In our tests against measurement (in arXiv:1505.05245 and arXiv:2007.11150), r²SCAN put the d states of Zn and Cd 1.6 to 3.2 eV too high.", "Energies are from the Fermi level, and states are counted down to −12 eV, or −17 for Zn 3d, Sn 5s and Sn 5p. A shell may have gaps between its marks, so its centre is a mean and needn't be a level. Weight in a distant band can pull a mark far out, and the centre too.", "Densities of states are of both spins, and are converged to about 5%, except beside narrow peaks and in dips. Those at the Fermi level are averaged over about 0.1 eV, so beside a steep edge they take in its tail.", "These states are calculated without spin–orbit coupling, which would split Au 5d and Sn 5p."], "caution": "Some of these results are doubtful; see the notes after them.", "values": {"filled_shells": {"Au 5d": {"electrons_per_atom": 9.8, "centre_eV": -4.45, "lower_mark_eV": -6.2, "upper_mark_eV": -2.8}, "Zn 3d": {"electrons_per_atom": 10.0, "centre_eV": -7.71, "lower_mark_eV": -7.9, "upper_mark_eV": -6.4}, "Sn 5s": {"electrons_per_atom": 1.7, "centre_eV": -7.24, "lower_mark_eV": -10.2, "upper_mark_eV": -1.3}, "Sn 5p": {"electrons_per_atom": 2.9, "centre_eV": -4.1, "lower_mark_eV": -7.4, "upper_mark_eV": -0.6}}, "states_at_the_fermi_level_per_eV_per_atom": 0.32, "mean_states_per_eV_per_atom_in_ranges_from_the_fermi_level": {"−1.5 to 0 eV": 0.33, "−0.3 to 0 eV": 0.32, "0 to 0.3 eV": 0.3, "0 to 1.5 eV": 0.3}, "shares_at_the_fermi_level_percent": {"Sn 5p": 21, "Au 5d": 19, "Sn 5s": 6, "the rest": 54}, "states_at_the_fermi_level_per_eV_per_atom_of_its_element": {"Au 5d": 0.087, "Zn 3d": 0.01, "Sn 5s": 0.13, "Sn 5p": 0.48}}, "structure": {"cell": {"a": 4.292, "c": 7.125}, "sites": [["Au", "1a", 0, 0, 0], ["Au", "4i", 0, 0.5, 0.2918], ["Zn", "1d", 0.5, 0.5, 0.5], ["Sn", "1c", 0.5, 0.5, 0]], "relaxed_in": "r²SCAN", "starting_structure": "a calculated one from the Alexandria database"}, "ground_state": {"method": "r²SCAN", "program": "our DFT code", "energy_above_hull_meV_per_atom": 109, "magnetic_order": "none"}, "notes_on_the_results": {"notes": ["Within 1.5 eV of the Fermi level the density of states, per eV and atom and averaged over about 0.1 eV, is highest (0.41) at −0.80 eV. Within 1.5 eV of the Fermi level it is lowest (0.22) at −1.35 eV.", "The rest of the states lies in shells that aren't named, such as most elements' outer s, or in no orbital, as between the atoms. At the Fermi level it is so large that the named shells are a poor description. Most metals' empty p shells aren't projected on, so their neighbours' counts and shares take in part of that weight."]}, "run_times": {"this_property": ["Our DFT code, r²SCAN single point with density of states (7 atoms, 320 k-points, 2,025-point k-mesh for the density of states): 23 s on 4 vCPUs (AMD EPYC)."]}}